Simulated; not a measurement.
{"formula": "HfO2", "space_group": "Pca2_1", "property": "a dopant's or impurity's charge states, levels and formation energy", "of": {"defect": "Na on Hf's site"}, "series": ["Guests on Hf's site in HfO2 (Pca2_1)", "Na on Hf's site in different crystals"], "results": {"r²SCAN": {"method": {"name": "r²SCAN supercell at one k-point, searched from several starting structures in PBEsol, corrected for its size, and set against HSE06's band edges, with the energies of the states that are stable or nearly so from a larger supercell of 192 atoms", "program": "VASP 6.6.1 for the supercells and the alignment of the band edges, and our DFT code for the host's permittivities, gap in HSE06 and competing phases, with our own scripts for the search, the relaxations and the size correction", "known_error": "As it's run here, against 16 measured levels of s and p elements on a site (12 in Si or Ge), this method was 0.09 eV off on average, or 7% of the gap (34% at worst), where guessing mid-gap is 31% off. That passed our mark. It gave no value for 2 more. The tests of the method as it's run here weren't blind: the calculation, and our rules for which values count, were refined after results on those cases had been seen, though nothing was fitted to them. Localised holes have come out as much as 0.8 eV too deep, which for Zn in Ga₂O₃ was 108% of the measured depth. Formation energies were checked only for 8 interstitial 3d metals in Si, and were 0.43 eV (16%) from measured ones on average, and mostly too low.", "formation_energies": "They are VASP's, all lowered by 0.01 eV, which is our DFT code's difference from it on single points at a charge of −3, each with its own elements. That is because VASP's PAW files here are lighter."}, "values": {"host_band_gap_in_HSE06_eV": 6.08, "stable_charges": [1, -1, -2, -3], "further_charges_may_be_stable": true, "transition_levels": [{"charges": "+1/-1", "above_valence_band_eV": 1.04, "below_conduction_band_eV": 5.04}, {"charges": "-1/-2", "above_valence_band_eV": null, "below_conduction_band_eV": null}, {"charges": "-2/-3", "rests_on": "the carrier's orbital in the distorted cell without it, which avoids self-interaction", "above_valence_band_eV": 1.48, "below_conduction_band_eV": 4.6, "kind": "hole localised at the defect"}], "formation_energy_with_fermi_level_at_valence_band_top_eV": {"+1": 4.08, "-1": 6.17, "-2": 7.4, "-3": 8.88}, "formation_energy_with_fermi_level_in_mid_gap_eV": -0.24, "growth_for_these_energies": {"favours_the_defect": "most", "chemical_potentials_from_elements_at_0_K_eV": {"Na": -2.32, "Hf": -9.15}, "in_equilibrium_with": ["O₂ gas at 1000 K and 1 bar", "solid Na₂HfO₃ (structure by analogy)"]}, "unpaired_electrons": {"+1": 0, "-1": 0, "-2": 1, "-3": 0}, "capture_of_a_carrier": {"charge_before": -2, "captures": "electron", "zero_phonon_line_eV": 4.6, "relaxation_energy_eV": 1.29, "mean_phonon_energy_meV": 53, "huang_rhys_factor": 24.3, "classical_barrier_to_nonradiative_capture_eV": 2.14, "emission_peak_if_radiative_eV": 3.31, "emission_width_at_300_K_eV": 0.7}}, "bader_charges": {"method": "Bader's partition of r²SCAN's density in our DFT code, on VASP's structures and spins, in units of e. They are usually much smaller than formal charges.", "by_the_cell's_charge": {"+1": {"guest": 0.87, "atom_that_it_replaces": 2.74, "nearest_neighbours": [{"element": "O", "count": 6, "mean_charge": -1.15, "in_the_perfect_crystal": -1.37}]}, "−1": {"guest": 0.87, "atom_that_it_replaces": 2.74, "nearest_neighbours": [{"element": "O", "count": 7, "mean_charge": -1.18, "in_the_perfect_crystal": -1.37}]}, "−3": {"guest": 0.87, "atom_that_it_replaces": 2.74, "nearest_neighbours": [{"element": "O", "count": 7, "mean_charge": -1.34, "in_the_perfect_crystal": -1.37}]}}}, "second_code": {"method": "Our DFT code repeated the stable states in r²SCAN as single points on VASP's structures and spins, with its own PAW files and its own energies of the elements. It then searched each for a lower electronic state, with the spin free and the atoms held. The structures, the band edges, any change in a larger supercell and any hydrogen-like estimate are taken from the first calculation, so those aren't checked. For a localised carrier only the closed shell at its structure was repeated, since its energy is taken from that.", "levels_above_valence_band": {"(−2/−3)": {"VASP_eV": 1.48, "dft_eV": 1.5, "difference_as_percent_of_the_gap": 0.2}}, "formation_energy_from_the_elements_in_mid_gap": {"VASP_eV": 6.6, "dft_eV": 6.59, "difference_as_percent": -0.2}, "search_by_charge": {"+1": "It found no state more than 0.05 eV lower.", "−1": "It found no state more than 0.05 eV lower.", "−3": "It found no state more than 0.05 eV lower."}}}, "HSE06": {"method": {"name": "HSE06 supercell at one k-point, with the atoms relaxed from where r²SCAN left them after a search in PBEsol, and corrected for its size, with r²SCAN's changes of energy in a larger supercell of 192 atoms", "program": "Our DFT code, after the semilocal runs in VASP 6.6.1, with our own scripts for the search, the relaxations and the size correction", "known_error": "As it's run here, against 18 measured levels of s and p elements on a site (13 in Si or Ge), this method was 0.08 eV off on average, or 9% of the gap (36% at worst), and mostly too high, where guessing mid-gap is 32% off. That passed our mark. The tests of the method as it's run here weren't blind: the calculation, and our rules for which values count, were refined after results on those cases had been seen, though nothing was fitted to them. It usually binds a localised hole less deeply than the study in r²SCAN does."}, "values": {"host_band_gap_eV": 6.09, "stable_charges": null, "transition_levels": [{"charges": "+1/-1", "above_valence_band_eV": null, "below_conduction_band_eV": null}, {"charges": "-1/-3", "above_valence_band_eV": 1.52, "below_conduction_band_eV": 4.57}]}}, "DD-RSH-CAM": {"method": {"name": "DD-RSH-CAM supercell at one k-point, with the atoms relaxed from where r²SCAN left them after a search in PBEsol, and corrected for its size, with r²SCAN's changes of energy in a larger supercell of 192 atoms", "program": "Our DFT code, after the semilocal runs in VASP 6.6.1, with our own scripts for the search, the relaxations and the size correction", "known_error": "As it's run here, against 16 measured levels of s and p elements on a site (13 in Si or Ge), this method was 0.10 eV off on average, or 10% of the gap (42% at worst), and mostly too high, where guessing mid-gap is 31% off. That passed our mark. It gave no value for 2 more. The tests of the method as it's run here weren't blind: the calculation, and our rules for which values count, were refined after results on those cases had been seen, though nothing was fitted to them. Localised holes have come out over 1 eV too deep, which for Li in MgO is over 150% of the measured depth."}, "values": {"host_band_gap_eV": 7.12, "stable_charges": [1, -1, -3], "further_charges_may_be_stable": true, "transition_levels": [{"charges": "+1/-1", "above_valence_band_eV": 1.94, "below_conduction_band_eV": 5.18}, {"charges": "-1/-3", "above_valence_band_eV": 2.26, "below_conduction_band_eV": 4.86}]}}}, "formation_energy_from_the_elements_in_mid_gap": {"about": "The guest comes from its element at 0 K, and any atom that it replaces returns to its own, so no compound limits their chemical potentials. The Fermi level is in the middle of HSE06's gap, and each method has its own lowest charge there. The elements have r²SCAN's structures and magnetic orders in each method, but for weak moments and moves worth under 0.05 eV, and any change that r²SCAN found in a larger supercell is added in each. Unless it's noted otherwise, the r²SCAN and rev-vdW-DF2 values are VASP's, shifted by our DFT code's difference from it on single points in r²SCAN. The HSE06 value comes from the same code and supercells as its levels, with no dispersion forces. The rev-vdW-DF2 value comes from single points in VASP on r²SCAN's structures and spins, at each charge within 0.5 eV of the lowest in r²SCAN. HSE06's and rev-vdW-DF2's formation energies haven't been checked against measurements. HSE06's value rests on elemental Hf, and a hybrid is poorly suited to a metal with partly filled d bands.", "r²SCAN": {"program": "VASP, shifted towards our DFT code", "charge": -3, "energy_eV": 6.59}, "HSE06": {"program": "our DFT code", "charge": -3, "energy_eV": 6.85, "by_charge_with_fermi_level_at_valence_band_top_eV": {"−1": 12.95, "−3": 15.99}}, "rev-vdW-DF2": {"program": "VASP, shifted towards our DFT code", "charge": -3, "energy_eV": 6.28}, "agreement": {"on_the_sign": "they agree", "spread_eV": 0.57, "spread_as_percent_of_the_mean_size": 9}}, "explaining_quantities": {"about": "These are for the first supercell, and the charges that came out stable, except those whose energy is only an estimate. Each functional relaxes from the last one's structure, and stops once it's predicted to gain under 8 meV more (16 in r²SCAN, after its first step), so distances may be a few hundredths of an Å off its own minimum, or still the last one's. One k-point can split bonds that should be equal, by as much as 6% for a soft centre in a narrow gap, and so a splitting of that size doesn't show a real distortion. A guest's move off its site may be false too. Orbitals are Kohn–Sham ones at the supercell's one k-point, which misses the band edges, and count from that functional's own valence-band top with no correction for the cell's charge, so they aren't transition levels. The nearest atoms needn't all be bonded.", "host_band_edges_on_r²SCAN's_structure_with_the_mean_potentials_aligned": {"r²SCAN": {"valence_band_top_eV": 0.0, "conduction_band_bottom_eV": 4.9}, "HSE06": {"valence_band_top_eV": -0.73, "conduction_band_bottom_eV": 5.36}}, "host_static_permittivity_in_r²SCAN_principal_values": [19.2, 22.0, 23.7], "r²SCAN": {"moments_and_shares": "within VASP's atomic spheres", "nearest_atoms_of_the_replaced_atom_Å": {"O": [2.03, 2.11, 2.13, 2.13, 2.14, 2.23, 2.26]}, "by_charge": {"+1": {"nearest_atoms_Å": {"O": [2.07, 2.1, 2.2, 2.25, 2.26, 2.34, 3.15]}, "guest_off_its_site_Å": 0.32, "largest_move_of_a_host_atom_Å": 1.1, "the_cell's_moment_μB": 0, "highest_filled_orbital": {"eV": 0.09, "percent_on_the_guest": 0}, "lowest_empty_orbital": {"eV": 3.34, "percent_on_the_guest": 0}}, "-1": {"nearest_atoms_Å": {"O": [2.07, 2.11, 2.21, 2.32, 2.33, 2.41, 2.41]}, "guest_off_its_site_Å": 0.24, "largest_move_of_a_host_atom_Å": 0.91, "the_cell's_moment_μB": 0, "highest_filled_orbital": {"eV": 0.08, "percent_on_the_guest": 0}, "lowest_empty_orbital": {"eV": 3.97, "percent_on_the_guest": 0}}, "-2": {"nearest_atoms_Å": {"O": [2.18, 2.22, 2.3, 2.3, 2.36, 2.36, 2.47]}, "guest_off_its_site_Å": 0.07, "largest_move_of_a_host_atom_Å": 0.29, "percent_of_the_trapped_carrier_on_the_guest": 0}, "-3": {"no_atom_moved_in_this_functional": true, "nearest_atoms_Å": {"O": [2.17, 2.23, 2.31, 2.35, 2.36, 2.4, 2.48]}, "guest_off_its_site_Å": 0.07, "largest_move_of_a_host_atom_Å": 0.29, "the_cell's_moment_μB": 0, "highest_filled_orbital": {"eV": 0.09, "percent_on_the_guest": 0}, "lowest_empty_orbital": {"eV": 5.03, "percent_on_the_guest": 0}}}}, "HSE06": {"moments_and_shares": "Hirshfeld's and Voronoi's, in our DFT code", "nearest_atoms_of_the_replaced_atom_Å": {"O": [2.03, 2.11, 2.13, 2.13, 2.14, 2.23, 2.25]}, "by_charge": {"+1": {"is_settled": false, "nearest_atoms_Å": {"O": [2.09, 2.19, 2.25, 2.26, 2.32, 3.13]}, "guest_off_its_site_Å": 0.31, "largest_move_of_a_host_atom_Å": 1.12, "the_cell's_moment_μB": 0, "highest_filled_orbital": {"eV": 0.16, "percent_on_the_guest": 1}, "lowest_empty_orbital": {"eV": 5.37, "percent_on_the_guest": 1}}, "-1": {"is_settled": false, "nearest_atoms_Å": {"O": [2.1, 2.21, 2.33, 2.34, 2.39, 2.41]}, "guest_off_its_site_Å": 0.25, "largest_move_of_a_host_atom_Å": 0.94, "the_cell's_moment_μB": 0, "highest_filled_orbital": {"eV": 0.13, "percent_on_the_guest": 1}, "lowest_empty_orbital": {"eV": 5.76, "percent_on_the_guest": 0}}, "-3": {"is_settled": false, "nearest_atoms_Å": {"O": [2.17, 2.23, 2.31, 2.34, 2.36, 2.4, 2.46]}, "guest_off_its_site_Å": 0.07, "largest_move_of_a_host_atom_Å": 0.28, "the_cell's_moment_μB": 0, "highest_filled_orbital": {"eV": 0.06, "percent_on_the_guest": 0}, "lowest_empty_orbital": {"eV": 6.21, "percent_on_the_guest": 0}}}}, "DD-RSH-CAM": {"moments_and_shares": "Hirshfeld's and Voronoi's, in our DFT code", "nearest_atoms_of_the_replaced_atom_Å": {"O": [2.03, 2.11, 2.12, 2.13, 2.14, 2.23, 2.27]}, "by_charge": {"+1": {"nearest_atoms_Å": {"O": [2.1, 2.19, 2.25, 2.26, 2.35, 3.13]}, "guest_off_its_site_Å": 0.32, "largest_move_of_a_host_atom_Å": 1.14, "the_cell's_moment_μB": 0, "highest_filled_orbital": {"eV": 0.08, "percent_on_the_guest": 1}, "lowest_empty_orbital": {"eV": 6.59, "percent_on_the_guest": 1}}, "-1": {"nearest_atoms_Å": {"O": [2.05, 2.1, 2.21, 2.33, 2.35, 2.4, 2.42]}, "guest_off_its_site_Å": 0.25, "largest_move_of_a_host_atom_Å": 0.98, "the_cell's_moment_μB": 0, "highest_filled_orbital": {"eV": 0.08, "percent_on_the_guest": 1}, "lowest_empty_orbital": {"eV": 6.9, "percent_on_the_guest": 0}}, "-3": {"nearest_atoms_Å": {"O": [2.18, 2.23, 2.32, 2.34, 2.36, 2.4, 2.48]}, "guest_off_its_site_Å": 0.07, "largest_move_of_a_host_atom_Å": 0.29, "the_cell's_moment_μB": 0, "highest_filled_orbital": {"eV": 0.1, "percent_on_the_guest": 0}, "lowest_empty_orbital": {"eV": 7.25, "percent_on_the_guest": 0}}}}}, "structure": {"host": {"relaxed_in": "r²SCAN", "relaxed_by": "our DFT code", "cell": {"a": 5.246, "b": 5.03, "c": 5.059}, "sites": [["Hf", "4a", 0.0325, 0.2329, 0], ["O", "4a", 0.1329, 0.4299, 0.3604], ["O", "4a", 0.2322, 0.9611, 0.75]], "starting_structure": "a calculated one from the Materials Project"}, "defect_in_r²SCAN": {"supercell_vectors_Å": [[10.492, 0.0, 0.0], [5.246, -10.06, 0.0], [5.246, 0.0, -10.118]], "the_16_nearest_atoms_from_the_guest_by_charge_Å": {"+1": [["O", 0.12, 1.89, -0.84], ["O", -1.39, -0.79, 1.37], ["O", 1.4, -1.07, 1.31], ["O", 1.29, -1.22, -1.38], ["O", -1.6, -0.82, -1.36], ["O", 1.58, 1.5, -0.84], ["O", -1.78, 1.93, 1.74], ["Hf", -0.24, -2.0, -2.49], ["O", -0.75, -3.04, -0.7], ["Hf", -2.51, -2.03, 0.03], ["Hf", -0.24, -2.01, 2.53], ["O", 0.89, 1.37, 2.88], ["Hf", 2.69, -2.04, -0.02], ["Hf", 2.34, 0.22, -2.56], ["Hf", 2.54, 0.12, 2.46], ["O", -3.3, 1.33, -0.74]], "-1": [["O", 0.06, 1.8, -1.01], ["O", -1.48, -0.88, 1.21], ["O", 1.34, -1.26, 1.22], ["O", 1.22, -1.28, -1.51], ["O", 1.53, 1.44, -1.02], ["O", -1.66, -0.91, -1.5], ["O", 0.61, 1.2, 2.01], ["O", -2.0, 1.87, 1.61], ["Hf", -0.3, -2.11, 2.37], ["Hf", 2.28, 0.19, 2.4], ["Hf", -2.58, -2.11, -0.12], ["O", -0.81, -3.13, -0.85], ["Hf", 2.62, -2.1, -0.15], ["Hf", -0.29, -2.1, -2.63], ["Hf", 2.28, 0.13, -2.73], ["O", -3.36, 1.23, -0.85]], "-2": [["O", -0.93, 1.78, -0.86], ["O", -1.52, -1.03, 1.25], ["O", 1.81, 1.11, -0.89], ["O", 1.27, -1.43, 1.29], ["O", 0.56, 1.05, 2.04], ["O", 1.17, -1.48, -1.43], ["O", -1.7, -1.08, -1.43], ["O", -2.1, 1.74, 1.75], ["Hf", 2.22, 0.01, 2.46], ["Hf", -0.36, -2.26, 2.43], ["Hf", 2.23, 0.04, -2.55], ["Hf", 2.56, -2.27, -0.08], ["Hf", -0.34, -2.26, -2.56], ["Hf", -2.62, -2.29, -0.06], ["O", -0.89, -3.34, -0.79], ["O", 0.53, 1.07, -3.38]], "-3": [["O", -0.93, 1.77, -0.85], ["O", -1.48, -1.09, 1.26], ["O", 1.84, 1.06, -0.91], ["O", 0.6, 0.99, 2.04], ["O", 1.3, -1.49, 1.3], ["O", 1.19, -1.53, -1.41], ["O", -1.67, -1.16, -1.42], ["O", -2.07, 1.66, 1.77], ["Hf", 2.25, -0.05, 2.48], ["Hf", -0.32, -2.34, 2.44], ["Hf", 2.26, -0.03, -2.55], ["Hf", -0.31, -2.34, -2.54], ["Hf", 2.6, -2.33, -0.06], ["Hf", -2.59, -2.36, -0.04], ["O", 0.56, 0.99, -3.38], ["O", -0.85, -3.41, -0.77]]}}}, "notes": {"on all the methods": ["Charges from +1 to −3 were calculated, in a supercell of 96 atoms whose images lie 10.5 Å apart. There, at one mean-value k-point, away from Γ, VASP relaxed 123 defect structures with PBEsol, and then, with r²SCAN, the best at each charge that the defect held. A relaxation stops, often at its first step in the second functional, once it is predicted to gain under 4 meV more in the first or 8 meV in the second (16 after its first step), and that gain is counted. One that runs out of steps may have up to 50 meV left. The size correction (after Kumagai and Oba) uses a static permittivity of 19 to 24 by axis. Of the structures in PBEsol, 52 began from random distortions, at charges of +1, 0, −1, −2 and −3, and 23 of these came to no usable end. Where PBEsol left other forms near the best there, the lowest few were relaxed in r²SCAN too. Last, at +1, 16 in PBEsol began with two of the host's O atoms joined, which led to a lower state at a charge of +1 and 0. That stage, with its finds carried to nearby charges, lowered the first supercell's own state by 0.23 eV at +1 and 0.86 eV at 0.", "This Na has no valence electron left to give once the defect's charge is −3, so at −1 and +1 the further holes are on the host's atoms.", "Only the nearest neighbours are listed, so longer bonds may be left out.", "Every value leaves out spin–orbit coupling, which in r²SCAN narrows the host's gap by 0.05 eV (1%).", "The host was relaxed with its symmetry kept. On a coarser k-mesh that both codes took, VASP's gap with the supercell's PAW files differs from our DFT code's in HSE06 by −0.092 eV (−1.5%), and in DD-RSH-CAM by −0.169 eV (−2.4%). The conduction-band bottom is set by our DFT code's gap, so depths below it from VASP's cells would change by as much against VASP's own.", "DD-RSH-CAM's share of exact exchange comes from the electronic permittivity in r²SCAN, and wasn't made self-consistent. Fitted to the screening in the random-phase approximation on r²SCAN's bands, its inverse range is 1.53 Å⁻¹.", "The search can still miss a lower structure. In 91 settled defects of a random sample, twelve further random starting structures at each charge that they held lowered the least energy at some Fermi level by over 0.1 eV in 11, in r²SCAN's first supercell. The median of those falls was 0.4 eV (17% of the gap), and the largest 1.9 eV. Counting unstable charges too, 27 of 424 states fell by over 0.1 eV. This record's values include no such further random structures.", "At a charge of +1, the search's last stage replaced its earlier state, for a gain of under 0.5 eV. That earlier state could still be the lower in a larger supercell or a hybrid.", "To scale any error here, 0.1 eV is 1.6% of this crystal's gap in HSE06. The tests and other runs of ours that the methods' notes cite mostly used earlier builds of the programs."], "on r²SCAN": ["Aligned by the mean electrostatic potential, HSE06's valence-band top lies 0.73 eV below r²SCAN's, and its conduction-band bottom 0.46 eV above r²SCAN's, whose gap is 4.90 eV with the supercell's settings. Unless it is said below, a deep level stays put while those edges move, so its depth changes by that edge's shift.", "With r²SCAN, VASP also relaxed the states that are stable or nearly so in a larger supercell, of 192 atoms whose images lie 14.3 Å apart, and corrected them likewise. That changed their energies by +0.02 eV at +1, −0.03 eV at −1, −0.05 eV at −2, +0.01 eV at −2 with the hole trapped and −0.01 eV at −3. The results include those changes, while the structures and the relaxation that follows a capture are the first cell's. Any other charge takes the change of the nearest one that was repeated without a trapped carrier. Counting from the valence-band top, the first cell alone gave (+1/−1) unsettled at 1.07 eV; (−1/−2) unsettled at 1.18 eV; (−2/−3) at 1.51 eV.", "The level (+1/−1) is where those two charges cross, but the charge 0 may be stable between them, since its hole might trap itself in so polar a crystal, and no distortion that would trap it was calculated. The charge of +1 may not be stable at all, since the state at a charge of 0 may lie lower. The level (−1/−2) isn't settled, since if the localised hole comes out too deep, it comes out too near the valence band. The crossing (−1/−3) doesn't depend on that, and lies 1.35 eV above the valence-band top. At the level (−2/−3) the hole is localised on a single O (one with 2 Hf and 1 Na neighbours). Its energy is taken from the orbital that it empties, in the distorted cell with that orbital filled, since r²SCAN would spread it out, and moves with the valence-band top from r²SCAN to HSE06.", "At a charge of −3, it has 7 O at 2.17 to 2.48 Å, where Hf had 7 O at 2.03 to 2.24 Å. At a charge of −1, it has 7 O at 2.07 to 2.41 Å, where Hf had 7 O at 2.03 to 2.24 Å, and one O atom has moved 0.9 Å off its site, and two O have formed a bond of 1.51 Å. At a charge of +1, it has 6 O at 2.07 to 2.34 Å, where Hf had 7 O at 2.03 to 2.24 Å (of which 1 O is now 3.32 Å away), and lies 0.3 Å off the site, and 2 O atoms have moved 0.9 to 1.1 Å off their sites, and two O have formed a bond of 1.50 Å. At a charge of −2 the defect has the localised hole. 74% of its orbital is on one O, with 7% on another O nearby. The first O's 2 bonds to Hf, of 1.98 to 2.00 Å, lengthen by 0.16 Å, and its bond to Na, of 2.17 Å, lengthens by 0.01 Å.", "At a charge of −2 the defect can capture an electron from the conduction-band bottom, which frees 4.60 eV. The atoms then move, by 2.9 amu^½ Å in mass-weighted distance, and give 1.29 eV to phonons, so the emission peaks at 3.31 eV. Of that relaxation, 0.33 eV is the correction for the cell's size, mostly for the ions' polarisation beyond it. The motion and its forces are only those within the cell. By the forces that set off that motion, the phonons' mean energy is 53 meV, and so the Huang–Rhys factor is 24. That makes the band 0.61 eV wide at half its height in the cold, and 0.70 eV at 300 K. The two states' parabolas cross 2.1 eV up, which is the classical barrier to capture without light. Any error in HSE06's gap passes into these energies. Stiff modes rule the phonons' mean energy, so the Huang–Rhys factor is a lower bound. The electron is taken from its band's edge, though by this method it first traps itself in this crystal, by 0.36 eV, which would lower the zero-phonon line by as much. In our tests of an earlier version of this method in GaN, emission peaks were 0.15 to 0.9 eV too low, or 4 to 26% of its gap.", "These further numbers aren't settled. A state at a charge of 0 isn't counted, since this method can't put a further, loosely held hole on the same footing as the trapped first one. If it is counted, then by r²SCAN's own states, at +1, 0, −1, −2 and −3, without the trapped one, the metastable (0/−1) lies 1.02 eV above the valence-band top.", "By this method a hole also traps itself in the perfect crystal, by 0.57 eV, so no more than the rest of its depth binds it to the defect.", "These numbers aren't settled, and are only for information. Counted from the valence-band top, the runs put the level (−1/−2) at 1.23 eV.", "O₂ is taken as no richer than at 1000 K and 1 bar, and all else is at 0 K. With the Fermi level less than 3.12 eV below the conduction-band bottom its energy is below zero, so it would form until it had pushed the Fermi level back.", "The charge −2 is stable by only 0.13 eV, which is within this method's error, so it may not be stable at all. HSE06 often makes so wide a gap too narrow, by a few tenths of an eV or, in the widest, by over 2 eV, so levels may lie further from one edge or both than is given, and one just inside the true gap may be missed. The edges' error also passes into the formation energies of charged states, and of those with a shallow or localised carrier.", "The chemical potentials rest on energies at 0 K in r²SCAN, by our DFT code, of the elements, the host and any competing phases, each relaxed within its symmetry and searched for lower magnetic states in small cells. Those phases were picked from lists of known and predicted crystals by earlier calculations and learned potentials' estimates, so one may have been missed. Unmeasured cells that seem to be only the host with a little of the guest weren't counted.", "The potentials depend on a compound of which our lists have no measured structure. If it isn't really so stable, the defect would usually cost less.", "Between the charges +1 and −1 this Na's Bader charge changes by only 0.01 e, so the carriers that make that difference probably lie mostly on the host's atoms.", "Between the charges −1 and −3 this Na's Bader charge changes by only 0.01 e, so the carriers that make that difference probably lie mostly on the host's atoms."], "on HSE06": ["Our DFT code then relaxed the perfect cell and seven of the defect's structures in HSE06, on the same lattice. The perfect cell's atoms moved by up to 0.01 Å, which gained 0.01 eV, and the defect's structures were given the same moves beforehand. The valence-band top and the gap of 6.09 eV are HSE06's by our DFT code for the crystal's own cell, whose atoms were relaxed likewise, but on a k-mesh and with its symmetry kept. That widened the gap by 0.01 eV.", "At each structure's end our DFT code searched for a lower electronic state, with the net spin free. The atoms were held in that search, so it can miss a state that is lower only once they have moved. For the states that count it found none more than 0.03 eV lower.", "With r²SCAN, VASP also relaxed the states that are stable or nearly so in a larger supercell, of 192 atoms whose images lie 14.3 Å apart, and corrected them likewise. That changed their energies by +0.02 eV at +1, −0.03 eV at −1, +0.01 eV at −2 and −0.01 eV at −3. HSE06 wasn't run in that cell, and its energies at those charges are given the same changes. Any other charge takes the change of the nearest one that was repeated without a trapped carrier. Where its own hole is spread and not trapped, that state takes the change of the one without it.", "As the Fermi level rises through the gap, the defect's charge seems to go from +1 to −1, then −3. (+1/−1) isn't settled: at a charge of 0, its hole might trap itself in so polar a crystal, and no distortion that would trap it was calculated. Whatever that state's energy, the charges +1 and −1 cross 1.22 eV above the valence-band top and 4.88 eV below the conduction-band bottom, so the acceptor level is at least that deep. The charge of +1 may not be stable at all, since the state at a charge of 0 may lie lower. (−1/−3) lies 1.52 eV above the valence-band top and 4.57 eV below the conduction-band bottom. It takes more than one electron at once (negative U), and there the charge −2 lies 0.27 eV higher.", "Counting from the valence-band top, the study from r²SCAN's energies, in HSE06's gap of 6.08 eV on r²SCAN's structure, has (+1/−1) unsettled at 1.04 eV; (−1/−2) unsettled at 1.22 eV; (−2/−3) at 1.48 eV. That study's energy at a charge of −2 isn't plain r²SCAN's, whose self-interaction tends to spread a carrier. The trapped hole's energy is taken from its orbital, as calculated in the same structure without that carrier.", "At a charge of −3, it has 7 O at 2.17 to 2.46 Å, where Hf had 7 O at 2.03 to 2.24 Å.", "The defect's own relaxation in HSE06 gained 0.07 eV at +1, 0.05 eV at −1, 0.35 eV at −2 and 0.01 eV at −3. With self-interaction taken out, the study in r²SCAN traps a hole 1.48 eV from the valence-band top, at a charge of −2. Methods can differ by half an eV or more on such a carrier, even on one structure.", "The following capture's numbers are only for information, and aren't settled, since one of its two states isn't counted as stable. At a charge of −1 the defect can capture an electron from the conduction-band bottom, which frees 4.30 eV. The atoms then move, by 5.9 amu^½ Å in mass-weighted distance, and give 4.41 eV to phonons, which is more than that, so it gives off no light. Of that relaxation, 0.30 eV is the correction for the cell's size, mostly for the ions' polarisation beyond it. The motion and its forces are only those within the cell. By the forces that set off that motion, the phonons' mean energy is 50 meV, and so the Huang–Rhys factor is 89. The two states' parabolas cross 0.00 eV up, which is the classical barrier to capture without light. Any error in HSE06's gap passes into these energies. This capture is at the level (−1/−2), 1.79 eV above the valence-band top and 4.30 eV below the conduction-band bottom. That isn't among the levels above, since the state at a charge of −2 misses being stable by 0.27 eV where it comes nearest. In that state, with one unpaired electron and 80% of the atoms' spin on one O, it has 7 O at 2.18 to 2.45 Å, where Hf had 7 O at 2.03 to 2.24 Å.", "These further numbers aren't settled. A state at a charge of 0 isn't counted, since a carrier is held only weakly or loosely, and a distortion that wasn't calculated might trap it. If it is counted, then by HSE06's own states, at +1, 0, −1, −2 and −3, the metastable (0/−1) lies 1.00 eV above the valence-band top, and the uncounted state at a charge of 0 misses being stable by 0.22 eV.", "HSE06 often makes so wide a gap too narrow, by a few tenths of an eV or, in the widest, by over 2 eV, so levels may lie further from one edge or both than is given, and one just inside the true gap may be missed."], "on DD-RSH-CAM": ["Our DFT code then relaxed the perfect cell and seven of the defect's structures in DD-RSH-CAM, on the same lattice. The perfect cell's atoms moved by up to 0.01 Å, which gained 0.03 eV, and the defect's structures were given the same moves beforehand. The valence-band top and the gap of 7.12 eV are DD-RSH-CAM's by our DFT code for the crystal's own cell, whose atoms were relaxed likewise, but on a k-mesh and with its symmetry kept. That widened the gap by 0.03 eV. DD-RSH-CAM's share of exact exchange falls from 100% at short range to 21% at long range, which is the inverse of the crystal's electronic permittivity, and is half way between at 0.3 Å. Where a band edge is made of d levels whose shell isn't full, DD-RSH-CAM's gap can be far too wide: by 1 to 3 eV in the monoxides from MnO to NiO (Liu et al., 2020, J. Phys.: Condens. Matter 32, 015502). In our tests it is 0.7 eV too wide in TiO₂, whose shell is empty, and in LiCoO₂, whose cobalt has no moment, it is 6.5 eV where HSE06 gives 4.2.", "At each structure's end our DFT code searched for a lower electronic state, with the net spin free. The atoms were held in that search, so it can miss a state that is lower only once they have moved. For the states that count it found none more than 0.03 eV lower.", "With r²SCAN, VASP also relaxed the states that are stable or nearly so in a larger supercell, of 192 atoms whose images lie 14.3 Å apart, and corrected them likewise. That changed their energies by +0.02 eV at +1, −0.03 eV at −1, +0.01 eV at −2 and −0.01 eV at −3. DD-RSH-CAM wasn't run in that cell, and its energies at those charges are given the same changes. Any other charge takes the change of the nearest one that was repeated without a trapped carrier. Where its own hole is spread and not trapped, that state takes the change of the one without it.", "As the Fermi level rises through the gap, the defect's charge goes from +1 to −1, then −3. (+1/−1) lies 1.94 eV above the valence-band top and 5.18 eV below the conduction-band bottom. It takes more than one electron at once (negative U), and there the charge 0 lies 0.13 eV higher. (−1/−3) lies 2.26 eV above the valence-band top and 4.86 eV below the conduction-band bottom. It takes more than one electron at once, but there the charge −2 lies 0.08 eV higher, so near that a negative U isn't shown.", "Counting from the valence-band top, the study from r²SCAN's energies, in HSE06's gap of 6.1 eV, has (+1/−1) unsettled at 1.04 eV; (−1/−2) unsettled at 1.22 eV; (−2/−3) at 1.48 eV. That puts (−2/−3) 4.60 eV below HSE06's conduction-band bottom. That study's energy at a charge of −2 isn't plain r²SCAN's, whose self-interaction tends to spread a carrier. The trapped hole's energy is taken from its orbital, as calculated in the same structure without that carrier.", "At a charge of −3, it has 7 O at 2.18 to 2.48 Å, where Hf had 7 O at 2.03 to 2.25 Å. At a charge of −1, it has 7 O at 2.05 to 2.42 Å, where Hf had 7 O at 2.03 to 2.25 Å, and one O atom has moved 1.0 Å off its site, and two O have formed a bond of 1.45 Å.", "The defect's own relaxation in DD-RSH-CAM gained 0.10 eV at +1, 0.10 eV at 0, 0.06 eV at −1, 0.02 eV at −2 and 0.01 eV at −3. With self-interaction taken out, the study in r²SCAN traps a hole 1.48 eV from the valence-band top, at a charge of −2. Methods can differ by half an eV or more on such a carrier, even on one structure.", "The following capture's numbers are only for information, and aren't settled, since one of its two states isn't counted as stable. At a charge of −1 the defect can capture an electron from the conduction-band bottom, which frees 4.78 eV. The atoms then move, by 5.8 amu^½ Å in mass-weighted distance, and give 4.68 eV to phonons, so the emission peaks at 0.10 eV. Of that relaxation, 0.29 eV is the correction for the cell's size, mostly for the ions' polarisation beyond it. The motion and its forces are only those within the cell. By the forces that set off that motion, the phonons' mean energy is 43 meV, and so the Huang–Rhys factor is 109. That makes the band 1.05 eV wide at half its height in the cold, and 1.28 eV at 300 K. The two states' parabolas cross 0.00 eV up, which is the classical barrier to capture without light. Any error in DD-RSH-CAM's gap passes into these energies. This capture is at the level (−1/−2), 2.34 eV above the valence-band top and 4.78 eV below the conduction-band bottom. That isn't among the levels above, since the state at a charge of −2 misses being stable by 0.08 eV where it comes nearest. In that state, with one unpaired electron and 85% of the atoms' spin on one O, it has 7 O at 2.18 to 2.48 Å, where Hf had 7 O at 2.03 to 2.25 Å."]}, "run_times": ["HSE06 single point, with a search for lower states, in our DFT code, 2 runs (96 atoms): 18 to 20 s each on one H200.", "HSE06 relaxation, with a search for lower states, in our DFT code, 6 runs (96 atoms): 15 to 61 s each on one H200.", "HSE06 band edges of the host in our DFT code (12 atoms): 23 s on 16 vCPUs (AMD EPYC).", "HSE06 relaxation of the host's own cell in our DFT code (12 atoms): 108 s on 8 vCPUs (Intel Xeon).", "HSE06 band edges of the host in our DFT code (12 atoms): 85 s on 8 vCPUs (Intel Xeon).", "HSE06 relaxation, with a search for lower states, in our DFT code, 2 runs (96 atoms): 1,073 to 1,536 s each on 8 vCPUs (AMD EPYC).", "DD-RSH-CAM single point, with a search for lower states, in our DFT code, 2 runs (96 atoms): 36 to 41 s each on one H200.", "DD-RSH-CAM relaxation, with a search for lower states, in our DFT code, 6 runs (96 atoms): 26 to 86 s each on one H200.", "DD-RSH-CAM band edges of the host in our DFT code (12 atoms): 36 s on 16 vCPUs (AMD EPYC).", "DD-RSH-CAM relaxation of the host's own cell in our DFT code (12 atoms): 129 s on 8 vCPUs (AMD EPYC).", "DD-RSH-CAM band edges of the host in our DFT code (12 atoms): 186 s on 8 vCPUs (Intel Xeon).", "DD-RSH-CAM relaxation, with a search for lower states, in our DFT code, 2 runs (96 atoms): 1,760 to 3,275 s each on 8 vCPUs (AMD EPYC).", "HSE06 single point of a reference in our DFT code, 2 runs (1 to 2 atoms): 18 to 61 s each on 8 vCPUs (AMD EPYC).", "r²SCAN single point, with a search for lower states, in our DFT code, 5 runs (96 atoms): 78 to 128 s each on 8 vCPUs (AMD EPYC, Intel Xeon).", "r²SCAN single point of a reference in our DFT code, 2 runs (1 to 2 atoms): 4 to 7 s each on 8 vCPUs (AMD EPYC)."]}